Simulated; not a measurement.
{"formula": "RuZn2Al", "space_group": "Immm", "property": "electric field gradients and quadrupole couplings", "method": {"name": "r²SCAN", "program": "dft", "known_error": "In our tests on 74 crystals, 83 quadrupole couplings of various elements lay typically 10% from the measured ones, and within 25% four times in five, though small ones can be far off."}, "notes": ["The gradients are for atoms at rest. Vzz is the tensor's principal value of largest size. A coupling is the size of eQVzz/h, for the isotope's tabulated quadrupole moment Q (Stone, IAEA, INDC(NDS)-0833, 2021)."], "caution": "Some of these results are doubtful; see the notes after them.", "structure": {"cell": {"a": 3.19, "b": 3.951, "c": 8.571}, "sites": [["Ru", "2a", 0, 0, 0], ["Zn", "4j", 0.5, 0, 0.247], ["Al", "2c", 0.5, 0.5, 0]], "relaxed_in": "r²SCAN", "starting_structure": "a calculated one from the Alexandria database"}, "values": {"sites": {"Ru": {"Vzz_1e21_V_per_m2": -7.03, "asymmetry": 0.01, "isotope": "101Ru", "quadrupole_coupling_size_MHz": 78.1, "highest_NQR_line_MHz": 23.4}, "Zn": {"Vzz_1e21_V_per_m2": -3.36, "asymmetry": 0.16, "isotope": "67Zn", "quadrupole_coupling_size_MHz": 9.91, "highest_NQR_line_MHz": 2.96}, "Al": {"Vzz_1e21_V_per_m2": 3.73, "asymmetry": 0.6, "Vzz_axis": "along c", "isotope": "27Al", "quadrupole_coupling_size_MHz": 13.2, "highest_NQR_line_MHz": 3.74}}}, "ground_state": {"method": "r²SCAN", "program": "dft", "energy_above_hull_meV_per_atom": 56, "magnetic_order": "none"}, "notes_on_the_results": {"notes": ["By Löwdin's projections, Al's p orbital along the axis of Vzz holds 0.90 electrons, and the two across it 0.87 each on average. These counts move charge from anions to cations, so they compare only between sites with like neighbours, and to about 0.03 electron. In our tests an imbalance of under 0.2 electron followed the gradient poorly.", "At Ru and Zn, a coarser mesh of k-points may change the gradient by up to a quarter, or by 0.04 × 10²¹ V/m² where it is small."]}, "run_times": {"this_property": ["r²SCAN single point with electric field gradients, 2 runs (4 atoms): 13 s (8,192 k-points) and 22 s (19,773 k-points) on 16 vCPUs (AMD EPYC).", "r²SCAN single point (4 atoms, 3,840 k-points): 24 s on 4 vCPUs (AMD EPYC).", "Together these used 11 vCPU-minutes."]}}